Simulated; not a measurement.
{"formula": "Pd2Ag", "space_group": "C2/m", "property": "optical response and colour of a metal", "method": {"name": "r²SCAN", "program": "dft", "known_error": "In our tests on 21 metals, its reflectance near 633 nm missed the measured one by 4 percentage points in the median, but by 19 to 28 in copper, TiN and AuAl₂, and in an earlier test by 38 in VN."}, "notes": ["The spectrum is that of independent particles, without local fields or spin–orbit coupling. The free electrons' damping isn't calculated, but taken as 0.1 eV. The transitions between bands are smeared by 0.1 eV, and their lifetimes, which would smooth peaks and dips, are left out.", "A reflectance is a flat surface's at normal incidence, and the colour is that of its mirror reflection in daylight. They and ε are means over polarisations. The film is free-standing and has that mean ε, and the sunlight is AM1.5G. The sphere is far smaller than the wavelength, and a value for a range is a mean over photon energy.", "r²SCAN puts the filled d bands of Ag too high, so any transitions from them begin too low, in a true metal by some tenths of an eV.", "The lowest plasmon is taken as the first energy at which ε₁ rises through zero with an ε₂ under 2, or under 5 if that zero is sharp. The strongest peak of energy loss can lie far higher."], "caution": "The crystal's structure or ground state is in some doubt; see the notes after the results.", "values": {"unscreened_plasma_energy_of_free_electrons_eV": 4.8, "least_unscreened_plasma_energy_over_polarisations_eV": 4.24, "polarisation_of_plasmon_and_onset": "in the direction in which the crystal conducts best", "lowest_plasmon_eV": 7.35, "interband_onset_eV": null, "reflectance_percent": {"450 nm": 55, "550 nm": 59, "633 nm": 61, "650 nm": 61}, "permittivity_at_633_nm": {"ε1": -6.7, "ε2": 18}, "interband_ε2": {"0.5 eV": 72, "0.75 eV": 46, "1 eV": 34, "1.25 eV": 27, "1.5 eV": 22, "2 eV": 18, "3 eV": 11, "5 eV": 5.1}, "plasmonic_quality_−ε1/ε2_at_633_nm": 0.37, "colour_CIELAB": {"L*": 81, "a*": 0, "b*": 4, "C*": 4}, "sunlight_absorbed_by_an_opaque_piece_percent": 35, "daylight_through_a_10_nm_film_percent": 26, "width_of_hyperbolic_range_eV": 0.0, "absorption_of_a_small_sphere_in_water_um2_per_um3": {"400 to 700 nm": 19, "700 to 1350 nm": 5.1}, "mean_interband_ε2_from_800_to_2500_nm": 37}, "structure": {"cell": {"a": 10.473, "b": 2.77, "c": 6.727, "beta": 105.3}, "sites": [["Pd", "4i", 0.1398, 0, 0.0236], ["Pd", "4i", 0.1998, 0, 0.6433], ["Ag", "4i", 0.4719, 0, 0.693]], "relaxed_in": "r²SCAN", "starting_structure": "a calculated one from the Alexandria database"}, "ground_state": {"method": "r²SCAN", "program": "dft", "energy_above_hull_meV_per_atom": 30, "magnetic_order": "none"}, "notes_on_the_results": {"notes": ["The free electrons' plasma energy is 4.80 eV (5.6 along b, 4.5 at 37° from a and 4.2 at 22° from c). The plasmon is given for light polarised in the direction in which the crystal conducts best. With the transitions between bands, the lowest plasmon lies at 7.35 eV, where that polarisation's ε₁ rises through zero and ε₂, with the free electrons' part, is 1.7.", "For light polarised in the direction in which the crystal conducts best, the ε₂ of the transitions between bands is already over 1 at 0.3 eV, the lowest energy that is looked at, so no onset is given. A clear window, in which it stays under 1 just above the plasmon, is looked for only where the plasmon lies under 5 eV.", "At 633 nm, depending on the polarisation, the reflectance runs from 59 to 62%, a contrast of 3 points.", "The absorption of a small sphere of it in water has no strong, clear peak between 0.5 and 5 eV, but rises to 99 μm² per μm³ by 5 eV. The sphere's plasmon needs ε₁ near −3.5 and a small ε₂.", "The remaining notes are on the crystal's structure and ground state.", "Another structure of this formula, one from Alexandria in space group I4/mmm, lies 18 meV per atom below the crystal."]}, "run_times": {"this_property": ["r²SCAN single point with independent-particle optics (6 atoms, 768 k-points, 107 bands, k·p interpolation between the k-points): 4.5 min on 4 vCPUs (Intel Xeon)."]}}